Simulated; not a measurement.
{"formula": "SnAs2Se4", "space_group": "Cmcm", "property": "band gap", "method": {"name": "HSE06, without phonons or spin–orbit coupling, but for the values that name the coupling", "program": "dft", "known_error": "In our tests on 27 semiconductors to which it gave under 1 eV, HSE06 missed the measured gap by 0.2 eV on average."}, "notes": ["HSE06's band edges were sought on its k-mesh, at points where the ground state's bands lie at or near their edges, and where its own levels pointed to a narrower gap. So a place that symmetry doesn't fix is usually taken from those bands, and is only rough.", "The change that spin–orbit coupling makes to the gap is from HSE06 made self-consistent with it.", "Coordinates of k are in the reciprocal axes of the conventional cell."], "structure": {"cell": {"a": 3.886, "b": 12.966, "c": 13.737}, "sites": [["Sn", "4c", 0, 0.067, 0.25], ["As", "8f", 0, 0.3564, 0.0534], ["Se", "4a", 0, 0, 0], ["Se", "4c", 0, 0.4234, 0.25], ["Se", "8f", 0, 0.2691, 0.6122]], "relaxed_in": "r²SCAN", "starting_structure": "a calculated one from the Alexandria database"}, "values": {"band_gap_eV": 0.27, "gap_type": "indirect", "valence_top_at": "near k = (0, 0.62, 0)", "conduction_bottom_at": "zone-boundary point k = (0, 1, 0)", "least_direct_gap_eV": 0.52, "least_direct_gap_at": "near k = (0, 1, 0.11)", "band_gap_with_spin_orbit_eV": 0.23, "least_direct_gap_with_spin_orbit_eV": 0.48}, "ground_state": {"method": "r²SCAN", "program": "dft", "energy_above_hull_meV_per_atom": 108, "band_gap_eV": 0.07, "band_gap_with_spin_orbit_eV": 0.0, "magnetic_order": "none"}, "notes_on_the_results": {"notes": ["At their nearest, the two edges' k-points lie 0.19 Å⁻¹ apart."]}, "run_times": {"this_property": ["HSE06 single point with band energies, 15 runs (14 atoms): from 20 s (12 k-points, bands at 7 k-points) to 51 s (48 k-points, bands at 4 k-points) on 16 vCPUs (AMD EPYC), summing to 8.5 min.", "HSE06+SOC single point with band energies, 2 runs (14 atoms, 48 k-points): 6.1 min (bands at 1 k-point) and 8.3 min (bands at 4 k-points) on 16 vCPUs (AMD EPYC).", "Together these used 6.1 vCPU-hours."]}}